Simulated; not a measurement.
{"formula": "PdGa2Al8", "space_group": "C2/m", "property": "relaxed structure and formation energy", "method": {"name": "r²SCAN", "program": "dft", "known_error": "On alloys and other crystals with few anions or none in our tests, it missed measured formation enthalpies by 0.05 eV per atom and volumes by 1.5% on average. Its competing phases and elements may have used any of our builds. Put on one zero, their energies agreed within 0.13 meV per atom in nine of ten, but about one magnetic run in fifty ended in another state."}, "notes": ["A learned potential took the relaxation's first steps, and DFT finished it. No distortion of lower symmetry was looked for, except any that an order of spins or orbitals brings, so the crystal may be unstable against one.", "The hull is built from a list of measured and predicted phases of these elements, in the same method. Most of those were relaxed by a learned potential and then loosely by DFT, which in a few left the potential's cell as it was.", "In our tests the cohesive energies of 22 transition metals missed by 0.4 eV per atom on average, and a compound carries its elements' errors in proportion.", "The states at the Fermi level are averaged over about 0.1 eV.", "A label such as Al1 counts that element's sites, in the structure's order.", "The formation energy is relative to fcc Pd (ferromagnetic in r²SCAN, unlike the real metal; the moments lower that metal by about 10 meV per Pd atom), α-Ga and fcc Al.", "Our list of phases has no other structure of this formula, so none was compared."], "structure": {"cell": {"a": 14.306, "b": 4.043, "c": 6.233, "beta": 105.51}, "sites": [["Pd", "2a", 0, 0, 0], ["Ga", "4i", 0.2799, 0, 0.3672], ["Al", "4i", 0.088, 0, 0.4407], ["Al", "4i", 0.1788, 0, 0.909], ["Al", "4i", 0.3651, 0, 0.8251], ["Al", "4i", 0.4569, 0, 0.2724]], "relaxed_in": "r²SCAN", "before_relaxation": {"source": "a calculated one from the Alexandria database", "space_group": "C2/m", "cell": {"a": 14.533, "b": 4.105, "c": 6.262, "beta": 106.09}, "sites": [["Pd", "2a", 0, 0, 0], ["Ga", "4i", 0.2795, 0, 0.3665], ["Al", "4i", 0.0876, 0, 0.4415], ["Al", "4i", 0.1788, 0, 0.9097], ["Al", "4i", 0.3645, 0, 0.8249], ["Al", "4i", 0.4569, 0, 0.2717]]}}, "values": {"formation_energy_eV_per_atom": -0.1, "energy_above_hull_meV_per_atom": 100, "cohesive_energy_eV_per_atom": 3.6, "band_gap_eV": 0.0, "states_at_fermi_level_per_eV_per_atom": 0.33, "unenhanced_sommerfeld_coefficient_mJ_per_K2_per_mol_of_atoms": 0.78, "density_g_per_cm3": 4.41, "volume_Å3_per_atom": 15.79, "magnetic_order": "none", "dimensions_of_bonding": 3, "is_polar": false, "nearest_neighbours_Å": {"Pd–Al": 2.7, "Al–Al": 2.75, "Ga–Al": 2.75}, "neighbours": {"Pd": "12 Al (2 at 2.70, 2 at 2.76 and 8 at 2.81 Å) [cuboctahedron]", "Ga": "10 Al at 2.75 to 2.91 Å and 2 Ga at 2.88 Å [cuboctahedron]", "Al1": "1 Pd at 2.70 Å, 8 Al at 2.77 to 2.88 Å and 3 Ga (2 at 2.81 and 1 at 2.90 Å) [cuboctahedron]", "Al2": "1 Pd at 2.76 Å, 8 Al at 2.79 to 2.88 Å and 3 Ga (2 at 2.82 and 1 at 2.83 Å) [cuboctahedron]", "Al3": "7 Al at 2.75 to 2.85 Å, 3 Ga (1 at 2.79 and 2 at 2.91 Å) and 2 Pd at 2.81 Å [cuboctahedron]", "Al4": "9 Al at 2.75 to 2.88 Å, 1 Ga at 2.75 Å and 2 Pd at 2.81 Å [cuboctahedron]"}, "lowest_mixture_of_other_formulas": [{"formula": "PdGaAl4", "space_group": "I4_1/amd", "share_of_atoms": 0.545, "formation_energy_eV_per_atom": -0.366, "structure_is_from": "Alexandria"}, {"formula": "Al", "share_of_atoms": 0.364}, {"formula": "Ga", "share_of_atoms": 0.091}], "energy_above_that_mixture_meV_per_atom": 100}, "notes_on_the_results": {"notes": ["No moments survive from a start with parallel spins."]}, "run_times": {"relaxation_and_ground_state": ["The learned potential PET-MAD, first guess at the structure, which DFT may not use (11 atoms): 16 s on 4 vCPUs (AMD EPYC).", "r²SCAN single point, 2 runs (11 atoms): 8 s (200 k-points, light settings) and 11 s (72 k-points, spin-polarised) on 4 vCPUs (AMD EPYC).", "r²SCAN single point, 2 runs (11 atoms): 7 s (200 k-points, spin-polarised, light settings) and 10 s (540 k-points) on 16 vCPUs (AMD EPYC).", "r²SCAN relaxation, 2 runs (11 atoms): 9 s (225 k-points, 7 steps) and 13 s (540 k-points, 4 steps) on 16 vCPUs (AMD EPYC).", "r²SCAN single point with band energies (11 atoms, 280 k-points, bands at 348 k-points): 14 s on 16 vCPUs (AMD EPYC).", "Together these used 16 vCPU-minutes."]}}